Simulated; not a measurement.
{"formula": "LiAsSe2", "space_group": "Cc", "property": "elastic stiffness", "method": {"name": "r²SCAN, from the stresses under strains of about 1% with the atoms relaxed, at 0 K", "program": "dft", "known_error": "In our tests of r²SCAN on semiconductors and insulators without moments, the bulk modulus was typically 6% from the measured one (167 crystals), and the shear modulus 4%, mostly too high (57)."}, "notes": ["The constants are the independent ones, in Voigt's notation, with x along a and y in the plane of a and b.", "The first three moduli are a polycrystal's, as Hill's means of Reuss's and Voigt's bounds, and they give the sound speeds and the Debye temperature. The hydrostatic bulk modulus is a single crystal's, in the limit of zero pressure. The minimum conductivity is Cahill's estimate of what vibrations alone would carry in the same solid fully disordered, at high temperature, and isn't the crystal's.", "An elastically stable crystal can still have unstable vibrations."], "caution": "The crystal's structure or ground state is in some doubt; see the notes after the results.", "values": {"bulk_modulus_GPa": 22.6, "shear_modulus_GPa": 15.4, "young_modulus_GPa": 37.6, "poisson_ratio": 0.22, "elastically_stable": true, "elastic_constants_GPa": {"C11": 46.9, "C12": 8.0, "C13": 13.7, "C22": 49.9, "C23": 8.7, "C33": 47.0, "C44": 11.0, "C55": 19.1, "C66": 12.5, "C15": 0.6, "C25": 0.5, "C35": -8.4, "C46": 0.1}, "density_g_per_cm3": 4.37, "hydrostatic_bulk_modulus_GPa": 22.4, "bulk_modulus_bounds_GPa": [22.4, 22.7], "shear_modulus_bounds_GPa": [14.7, 16.1], "universal_anisotropy_index": 0.48, "bulk_over_shear_modulus": 1.47, "young_moduli_along_x_y_z_GPa": [41.8, 47.4, 38.3], "linear_compressibilities_along_x_y_z_per_TPa": [14.2, 15.0, 15.4], "longitudinal_sound_speed_km_per_s": 3.14, "transverse_sound_speed_km_per_s": 1.88, "mean_sound_speed_km_per_s": 2.08, "debye_temperature_K": 218, "minimum_lattice_thermal_conductivity_W_per_m_K": 0.48}, "structure": {"cell": {"a": 12.48, "b": 5.612, "c": 5.637, "beta": 112.72}, "sites": [["Li", "4a", 0, 0.2323, 0], ["As", "4a", 0.2155, 0.283, 0.6711], ["Se", "4a", 0.0136, 0.2634, 0.5193], ["Se", "4a", 0.2574, 0.2869, 0.2768]], "relaxed_in": "r²SCAN", "starting_structure": "a measured one from the Crystallography Open Database"}, "ground_state": {"method": "r²SCAN", "program": "dft", "energy_above_hull_meV_per_atom": 0, "magnetic_order": "none"}, "notes_on_the_results": {"notes": ["The remaining notes are on the crystal's structure and ground state.", "Learned potentials relaxed some other structures of this formula and put them higher, and DFT didn't calculate them, so one may still be lower.", "At its size, the gap in r²SCAN is typically 20 to 40% too narrow, by our tests, and can be under half the real one."]}, "run_times": {"this_property": ["r²SCAN relaxation in a fixed cell for the elastic constants, 9 runs (8 atoms, 96 k-points): from 24 s to 79 s (both of those: 5 steps) on 4 vCPUs, summing to 7.5 min."]}}